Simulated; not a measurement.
{"formula": "FeNb3S6", "space_group": "P6_322", "property": "band gap", "method": {"name": "HSE06, without phonons or spin–orbit coupling", "program": "dft", "known_error": "In our tests HSE06 left no gap in two magnets that are measured to have one of about 1 eV or more."}, "notes": ["The calculation keeps the crystal's symmetry, so it could miss a gap that needs orbitals or charges to order, or atoms to pair.", "The remaining notes are on the crystal's structure and ground state.", "Without a U, r²SCAN can turn an insulating sulfide or selenide with moments into a metal, as r²SCAN did GaV₄S₈ in our tests, though most such metals had no gap in HSE06 either.", "r²SCAN can give a metal moments that are too large, or that the real one lacks, and can choose the wrong order."], "caution": "The crystal's structure or ground state is in some doubt; see the notes after the results.", "structure": {"cell": {"a": 5.805, "c": 12.242}, "sites": [["Fe", "2c", "1/3", "2/3", 0.25], ["Nb", "2a", 0, 0, 0], ["Nb", "4f", "1/3", "2/3", 0.5021], ["S", "12i", -0.001, 0.3321, 0.6275]], "relaxed_in": "r²SCAN", "starting_structure": "a measured one from the Crystallography Open Database"}, "values": {"band_gap_eV": 0.0}, "ground_state": {"method": "r²SCAN", "program": "dft", "energy_above_hull_meV_per_atom": 0, "band_gap_eV": 0.0, "magnetic_order": "antiferromagnetic"}, "notes_on_the_results": {"notes": ["The remaining notes are on the crystal's structure and ground state.", "In its magnetic order, a distortion shifts atoms by up to 0.01 Å, which is averaged out in the structure that is given."]}, "run_times": {"this_property": ["HSE06 single point with band energies, 2 runs (40 atoms, 15 k-points, bands at 5 k-points, spin-polarised): 35 to 73 min each on 32 vCPUs (AMD EPYC).", "PBEsol+U single point, 2 runs (40 atoms, 6 k-points, spin-polarised): 83 s to 3.1 min each on 16 vCPUs (AMD EPYC).", "PBEsol+U search for the lowest filling of the orbitals (40 atoms, 6 k-points, spin-polarised, light settings): 17 min on 4 vCPUs (AMD EPYC).", "PBEsol+U single point, with its SCF unconverged, 2 runs (40 atoms, 6 k-points, spin-polarised): 4.4 to 7.5 min each on 4 vCPUs (AMD EPYC).", "Together these used 61 vCPU-hours."]}}